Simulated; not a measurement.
{"property": "binding energies and charge levels of a defect pair", "host": "cubic BN", "formula": "BN", "space_group": "F-43m", "defect": "C on a site of N next to a vacancy of N", "symbol": "C_N–v_N", "method": "The defects' values and the gaps are calculated by DFT, and not measured. The main ones are the hybrid HSE06's, with PBE0's and r²SCAN's beside them where those were obtained. The program is the DFT code, a plane-wave PAW code, at 420 eV, with one mean-value k-point in each supercell. In every functional the cell is held at r²SCAN's lattice, and the host's sites and the distances between them are r²SCAN's. At each charge r²SCAN relaxed many starts in the small cell (sites, bonds made or broken, spins and random moves), and the best of those in the main cell. HSE06 then relaxed the best few at the charges that might be stable, with further starts where a carrier might settle on one atom. PBE0, whose gap is wider, relaxed HSE06's lowest states again. Charged cells have Kumagai and Oba's correction (Phys. Rev. B 89, 195205), by our own code, with the static permittivity. Band edges are the perfect crystal's in the same functional, a hybrid's from a coarse mesh plus r²SCAN's change to a fine one, and they aren't shifted to the measured gap. As a check of the size, r²SCAN's lowest structures were relaxed again in the large cell. There is no spin–orbit coupling, dispersion term or vibrational energy. Each run's spin is collinear and fixed. Open shells with no net spin were tried only on dangling bonds in a covalent crystal, or where some moments had turned over by themselves. Holes on separate anions were mostly tried only with parallel spins, so their net spin is undecided.", "known_error": "Against 60 measured levels of pairs, most of them in Si and none a deep one in an oxide, this method's HSE06 missed by 0.09 eV on average and by at most 0.42, so close levels or spins may be in the wrong order, and 14 of the 60 came out metastable or at or beyond a band's edge. Against 18 measured binding energies HSE06 missed by 0.21 eV on average and by at most 0.74, nearly always binding too strongly. Other functionals' values weren't checked against measurements. Levels in wide-gap oxides and nitrides are probably less sure, since they move with the share of exact exchange. The large cell moved about 95% of r²SCAN's levels and bindings by 0.09 eV or less, though it tends to move a layered host's further. Searching 61 defects again, with three times the random moves, found a lower state in HSE06 for 5 of them, by 0.2 to 0.5 eV, and at 7 of 183 stable charges.", "definitions": "The two parts are nearest neighbours of their kinds of site, and an interstitial lies beside its partner or on an atom beside it. A binding energy is the separate parts' energy less the pair's, so it's positive where they attract. At a fixed charge the parts share it in the cheapest way that their counted states allow, which may leave a hole (h⁺) or an electron (e⁻) to the crystal. At a given Fermi level each has its own stable charge, and electrons come and go at that level. A neutral defect is the lowest of its neutral state and its charged ones with their carriers given to the crystal, at the band's edge or self-trapped. Each charge has the lowest sites, shape and spin that were found for it, so a level may join states on unlike sites. Levels are thermodynamic. Stable charges, structures and unlabelled values are HSE06's. A level at or just beyond an edge is of a localised state, and may lie inside the real gap, above all where HSE06's is too narrow. Another functional's values are for the same charges, from its own valence band, and may lie outside its own gap. They're left out where no such state was obtained in it, or its lowest isn't counted. A state isn't counted if a carrier has over 30% of its weight spread on the far half of the atoms, so shallow, hydrogen-like levels are missing, and such a donor or acceptor shows as charged across the gap. Nor is one in which the host breaks down at an extreme charge, by joining its anions with more holes than the parts bring or by further atoms leaving their sites, though most that have a milder charge's shape do count, as do most pairs with v_O at +2. Such states weren't searched in full. A state's energy is its cell's less the perfect cell's, with its electrons exchanged at the valence band's top and no reservoir for its atoms. Its nearest atoms are in Å from its middle. An atom's moment is the spin in its share of the cell, which can be a neighbour's dangling bond's. A small v is a vacancy.", "notes_with_values_in_HSE06_unless_they_name_another_method": ["Some of these results are doubtful; see the notes after them."], "band_gap_eV": {"HSE06": 5.79, "PBE0": 6.56, "r2SCAN": 5.0}, "binding_energies": {"at_fixed_charge": [{"reaction": "C_N(0) + v_N(+2) → C_N–v_N(+2)", "binding_eV": {"HSE06": 1.88, "PBE0": 1.9, "r2SCAN": 1.63, "r2SCAN_in_the_large_cell": 1.67}}, {"reaction": "C_N(0) + v_N(+1) → C_N–v_N(+1)", "binding_eV": {"HSE06": 1.36, "PBE0": 1.37, "r2SCAN": 1.21, "r2SCAN_in_the_large_cell": 1.21}}, {"reaction": "C_N(-1) + v_N(+1) → C_N–v_N(0)", "binding_eV": {"HSE06": 0.95, "PBE0": 0.95, "r2SCAN": 0.93, "r2SCAN_in_the_large_cell": 0.93}}, {"reaction": "C_N(-1) + v_N(0) → C_N–v_N(-1)", "binding_eV": {"HSE06": 0.3, "PBE0": 0.3, "r2SCAN": 0.3, "r2SCAN_in_the_large_cell": 0.29}}, {"reaction": "C_N(-1) + v_N(-1) → C_N–v_N(-2)", "binding_eV": {"HSE06": -0.3, "PBE0": -0.3, "r2SCAN": -0.27, "r2SCAN_in_the_large_cell": -0.29}}], "by_fermi_level_in_HSE06": [{"fermi_level": "the valence band's top", "reaction": "C_N(+1) + v_N(+3) + 2 e⁻ → C_N–v_N(+2)", "binding_eV": {"HSE06": 1.09}}, {"fermi_level": "mid-gap", "reaction": "C_N(-1) + v_N(+1) → C_N–v_N(0)", "binding_eV": {"HSE06": 0.95}}, {"fermi_level": "the conduction band's bottom", "reaction": "C_N(-1) + v_N(-1) → C_N–v_N(-2)", "binding_eV": {"HSE06": -0.3}}], "between_neutral_defects_in_HSE06": {"binding_eV": {"HSE06": 4.6}, "with_their_carriers_in_the_crystal": []}, "further_apart_in_r2SCAN": {"charge": 2, "about": "Some pairings beyond nearest neighbours, on the nearest pair's kinds of site, each relaxed once at its spin, with no search. A negative energy means that it's bound more strongly.", "pairings": [{"sites_apart_Å": 3.61, "energy_above_the_nearest_pair_eV": {"r2SCAN": 0.73}}]}}, "stable_charges_in_HSE06": [2, 1, 0, -1, -2], "charge_transition_levels": [{"transition": "(+2/+1)", "above_valence_band_eV": {"HSE06": 1.17, "PBE0": 1.55, "r2SCAN": 0.52, "r2SCAN_in_the_large_cell": 0.56}, "below_conduction_band_in_HSE06_eV": 4.63}, {"transition": "(+1/0)", "above_valence_band_eV": {"HSE06": 1.41, "PBE0": 1.79, "r2SCAN": 0.87, "r2SCAN_in_the_large_cell": 0.86}, "below_conduction_band_in_HSE06_eV": 4.38}, {"transition": "(0/-1)", "above_valence_band_eV": {"HSE06": 5.3, "PBE0": 5.68, "r2SCAN": 4.62, "r2SCAN_in_the_large_cell": 4.61}, "below_conduction_band_in_HSE06_eV": 0.49}, {"transition": "(-1/-2)", "above_valence_band_eV": {"HSE06": 5.32, "PBE0": 5.69, "r2SCAN": 4.75, "r2SCAN_in_the_large_cell": 4.74}, "below_conduction_band_in_HSE06_eV": 0.48}], "parts_alone": {"C_N": {"stable_charges_in_HSE06": [1, 0, -1], "charge_transition_levels": [{"transition": "(+1/0)", "above_valence_band_eV": {"HSE06": 0.31, "PBE0": 0.67, "r2SCAN": -0.09, "r2SCAN_in_the_large_cell": -0.11}, "below_conduction_band_in_HSE06_eV": 5.48}, {"transition": "(0/-1)", "above_valence_band_eV": {"HSE06": 1.0, "PBE0": 1.36, "r2SCAN": 0.59, "r2SCAN_in_the_large_cell": 0.58}, "below_conduction_band_in_HSE06_eV": 4.79}]}, "v_N": {"stable_charges_in_HSE06": [3, 2, 1, 0, -1], "charge_transition_levels": [{"transition": "(+3/+2)", "above_valence_band_eV": {"HSE06": 0.49, "PBE0": 0.87, "r2SCAN": -0.15, "r2SCAN_in_the_large_cell": -0.16}, "below_conduction_band_in_HSE06_eV": 5.31}, {"transition": "(+2/+1)", "above_valence_band_eV": {"HSE06": 0.64, "PBE0": 1.02, "r2SCAN": 0.11, "r2SCAN_in_the_large_cell": 0.1}, "below_conduction_band_in_HSE06_eV": 5.15}, {"transition": "(+1/0)", "above_valence_band_eV": {"HSE06": 4.66, "PBE0": 5.03, "r2SCAN": 3.99, "r2SCAN_in_the_large_cell": 3.98}, "below_conduction_band_in_HSE06_eV": 1.14}, {"transition": "(0/-1)", "above_valence_band_eV": {"HSE06": 4.71, "PBE0": 5.09, "r2SCAN": 4.18, "r2SCAN_in_the_large_cell": 4.16}, "below_conduction_band_in_HSE06_eV": 1.08}], "levels_at_or_just_beyond_an_edge_in_HSE06": [{"transition": "(-1/-3)", "above_valence_band_eV": {"HSE06": 5.92, "PBE0": 6.3, "r2SCAN": 5.24}, "below_conduction_band_in_HSE06_eV": -0.13, "below_conduction_band_in_PBE0_eV": 0.26}]}}, "states": [{"method": "HSE06", "charge": 4, "stable_for_fermi_levels_eV": null, "net_spin_μB": 0, "structure": "One C lies on a 4-fold site of N, with 4 B at 1.48 to 1.68 Å. A 4-fold site of N is empty, 2.52 Å from the C.", "energy_eV": {"HSE06": 524.955}, "of_which_Kumagai_Oba_correction_eV": 3.143}, {"method": "HSE06", "charge": 3, "stable_for_fermi_levels_eV": null, "net_spin_μB": 1, "structure": "One C lies on a 4-fold site of N, with 4 B at 1.48 to 1.65 Å. A 4-fold site of N is empty, 2.51 Å from the C. Its largest moments, in μB, are 0.32 on C.", "energy_eV": {"HSE06": 523.588}, "of_which_Kumagai_Oba_correction_eV": 1.861}, {"method": "HSE06", "charge": 2, "stable_for_fermi_levels_eV": [0.0, 1.17], "net_spin_μB": 0, "structure": "One C lies on a 4-fold site of N, with 4 B at 1.48 to 1.65 Å. A 4-fold site of N is empty, 2.49 Å from the C.", "energy_eV": {"HSE06": 522.697}, "of_which_Kumagai_Oba_correction_eV": 0.812, "nearest_atoms": ["C -0.88 -0.01 0.88", "B -0.22 1.13 0.22", "B -0.01 -0.88 1.84", "B -1.84 -0.88 0.01", "B -1.83 0.94 1.83", "B 1.99 1.13 -1.99", "B 1.98 -1.10 0.24", "B -0.24 -1.10 -1.98"]}, {"method": "HSE06", "charge": 1, "stable_for_fermi_levels_eV": [1.17, 1.41], "net_spin_μB": 1, "structure": "One C lies on a 4-fold site of N, with 4 B at 1.49 to 1.61 Å. A 4-fold site of N is empty, 2.51 Å from the C. Its largest moments, in μB, are 0.23 on B, 0.18 on B and 0.18 on B.", "energy_eV": {"HSE06": 523.862}, "of_which_Kumagai_Oba_correction_eV": 0.138, "nearest_atoms": ["C -0.89 0.89 -0.01", "B -0.16 0.17 1.08", "B -1.83 0.01 -0.89", "B -0.01 1.83 -0.89", "B -1.82 1.82 0.93", "B 1.91 -1.91 1.03", "B -0.15 -1.92 -1.04", "B 1.92 0.15 -1.04"]}, {"method": "HSE06", "charge": 0, "stable_for_fermi_levels_eV": [1.41, 5.3], "net_spin_μB": 0, "structure": "One C lies on a 4-fold site of N, with 4 B at 1.51 to 1.59 Å. A 4-fold site of N is empty, 2.53 Å from the C.", "energy_eV": {"HSE06": 525.275}, "of_which_Kumagai_Oba_correction_eV": 0, "nearest_atoms": ["C -0.89 0.89 0.00", "B -0.10 0.10 1.01", "B -1.81 0.01 -0.89", "B -0.01 1.81 -0.89", "B -1.81 1.81 0.91", "B 1.83 -1.83 0.92", "B 1.84 0.05 -0.96", "B -0.05 -1.84 -0.95"]}, {"method": "HSE06", "charge": -1, "stable_for_fermi_levels_eV": [5.3, 5.32], "net_spin_μB": 1, "structure": "One C lies on a 4-fold site of N, with 4 B at 1.56 to 1.59 Å. A 4-fold site of N is empty, 2.49 Å from the C. Its largest moments, in μB, are 0.29 on B, 0.17 on B, 0.15 on B and 0.13 on B.", "energy_eV": {"HSE06": 530.576}, "of_which_Kumagai_Oba_correction_eV": 0.341, "nearest_atoms": ["C 0.88 -0.88 0.00", "B -1.70 0.04 -0.99", "B -0.04 1.71 -1.00", "B 0.02 -1.81 -0.90", "B 1.81 -0.02 -0.90", "B 0.03 -0.03 1.00", "B 1.80 -1.80 0.90", "B -1.76 1.75 0.99"], "next_state_found": {"method": "HSE06", "higher_by_eV": {"HSE06": 0.13}, "net_spin_μB": 1, "structure": "One C lies on a 4-fold site of N, with 4 B at 1.52 to 1.58 Å. A 4-fold site of N is empty, 2.52 Å from the C. Its largest moments, in μB, are 0.52 on B and 0.16 on B."}}, {"method": "HSE06", "charge": -2, "stable_for_fermi_levels_eV": [5.32, 5.79], "net_spin_μB": 0, "structure": "One C lies on a 4-fold site of N, with 4 B at 1.55 to 1.59 Å. A 4-fold site of N is empty, 2.48 Å from the C. Of the host's other atoms, these have drawn together: B–B from 2.55 to 1.75 Å. Of the host's other atoms, these have drawn apart: B–N from 1.56 to 2.27 Å.", "energy_eV": {"HSE06": 535.894}, "of_which_Kumagai_Oba_correction_eV": 1.165, "nearest_atoms": ["C 0.87 -0.88 0.00", "B -0.45 1.31 -0.93", "B -1.67 1.78 0.94", "B 1.80 -0.01 -0.90", "B 0.01 -1.81 -0.92", "B 0.05 0.03 0.98", "B 1.80 -1.80 0.90", "B -1.66 0.07 -1.12"], "next_state_found": {"method": "HSE06", "higher_by_eV": {"HSE06": 0.03}, "net_spin_μB": 0, "structure": "One C lies on a 4-fold site of N, with 4 B at 1.56 to 1.65 Å. A 4-fold site of N is empty, 2.43 Å from the C. Of the host's other atoms, these have drawn together: B–B from 2.55 to 1.87 Å."}}, {"method": "HSE06", "charge": -4, "stable_for_fermi_levels_eV": null, "net_spin_μB": 0, "structure": "One C lies on a 4-fold site of N, with 4 B at 1.55 to 1.64 Å. Of the host's other atoms, these have drawn together: B–B from 2.55 to 1.78 Å, B–B from 2.55 to 1.64 Å and B–B from 2.55 to 1.72 Å. Of the host's other atoms, these have drawn apart: B–N from 1.56 to 2.37 Å, N–B from 1.56 to 2.37 Å and N–B from 1.56 to 2.05 Å.", "energy_eV": {"HSE06": 548.898}, "of_which_Kumagai_Oba_correction_eV": 4.266}], "search": {"charges_tried": [-4, -3, -2, -1, 0, 1, 2, 3, 4], "r2SCAN_relaxations_in_the_small_cell": 358, "r2SCAN_relaxations_in_the_main_cell": 37, "HSE06_relaxations": 15}, "host_crystal": {"lattice": "relaxed in r²SCAN", "primitive_cell_Å": ["1.8048 -1.8048 0.0000", "-1.8048 0.0000 -1.8048", "1.8048 1.8048 0.0000"], "atoms_Å": ["B 0.0000 0.0000 0.0000", "N 0.9024 -0.9024 -0.9024"], "static_permittivity_in_r2SCAN_xx_yy_zz": [6.9, 6.9, 6.9], "supercells": {"small": {"atoms": 96, "nearest_image_Å": 8.8}, "main": {"atoms": 216, "nearest_image_Å": 10.8, "matrix": [[-3, 0, 3], [-3, 0, -3], [-3, -6, -3]], "k_point": [0.23, -0.23, -0.25]}, "large": {"atoms": 512, "nearest_image_Å": 14.4}}}, "notes_on_the_results": {"notes_with_values_in_HSE06_unless_they_name_another_method": ["In r²SCAN, at some Fermi levels, the atoms of C_N–v_N are lower as another defect of charge -3, which isn't counted. There: One B lies on a 4-fold site of N, with 3 B at 1.65 to 1.79 Å. One C lies on a 4-fold site of N, with 4 B at 1.55 to 1.57 Å. A 4-fold site of B is empty, 1.35 Å from the B and 3.90 Å from the C. Those two atoms are 2.74 Å apart. Its largest moments, in μB, are 0.33 on B and 0.24 on B.", "No state of C_N–v_N(-3) was found, as each relaxation that ended had changed it into other defects or distorted the whole cell.", "v_N(-3) is metastable: in r²SCAN the same atoms are 3.29 eV lower as another defect, which isn't counted and wasn't itself searched. There: One B lies on a 4-fold site of N, with 3 B at 1.60 Å. A 4-fold site of B is empty, 1.56 Å from the B.", "v_N(-3) has no site that counts as empty, since an atom has moved to within 1 Å of the vacancy's.", "In r²SCAN, at some Fermi levels, the atoms of v_N are lower as another defect of charge -3, which isn't counted. There: One B lies on a 4-fold site of N, with 3 B at 1.60 Å. A 4-fold site of B is empty, 1.56 Å from the B."]}, "run_times": ["search of many r²SCAN relaxations, four at a time, in the small cell, 14 runs (95 to 96 atoms): 330 to 655 s each on 16 vCPUs (AMD EPYC).", "r²SCAN relaxation, in the main cell, 39 runs: 24 to 219 s each on 8 vCPUs (AMD EPYC).", "HSE06 band edges, in the primitive cell (2 atoms): 5 s on 32 vCPUs (AMD EPYC).", "r²SCAN band edges, in the primitive cell, 2 runs (2 atoms): 6 to 28 s each on 32 vCPUs (AMD EPYC).", "HSE06 relaxation, in the main cell, 16 runs: 4 to 12 s each on one H100.", "r²SCAN relaxation, in the large cell, 6 runs: 4 to 8 s each on one H100.", "PBE0 relaxation, in the main cell, 6 runs: 4 to 7 s each on one H100.", "PBE0 band edges, in the primitive cell (2 atoms): 5 s on 32 vCPUs (AMD EPYC)."]}